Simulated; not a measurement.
{"formula": "InSe", "space_group": "R3m", "property": "vacancy", "of": {"defect": "In vacancy", "site": ["In", "3a", 0, 0, 0.1103], "charge": 0}, "method": {"name": "r²SCAN+rVV10 supercell, relaxed in a fixed cell", "program": "dft", "known_error": "In 25 pure metals the vacancy's energy was 0.3 eV from the measured one on average and up to 1.1 eV off, and five vacancies other than O's in compounds with a gap were 0.2 to 1.1 eV too low; no alloy or metallic compound was checked, and of magnetic compounds only two oxides, whose O vacancies were 0.3 and 0.9 eV too high."}, "notes": ["It is in a supercell of 64 atoms that repeats every 12.5 Å.", "In the compound the chemical potential of In is at most its element's, and wherever it is lower, the vacancy costs less by as much.", "This functional tends to spread holes that may really be localised, with a distortion and a deep level, and no starting structure was made to localise a single one.", "Only the neutral defect was calculated, though in a crystal with a gap a charged one may cost less.", "An element's sites are numbered in the order in which the structure lists them."], "caution": "Some of these results are doubtful; see the notes after them.", "values": {"formation_energy_with_its_atom_put_in_its_element_eV": 2.47, "the_same_with_no_atom_moved_eV": 3.85, "element_as": "fcc In (space group Fm-3m)", "change_of_net_moment_muB": null}, "structure": {"cell": {"a": 4.019, "c": 25.252}, "sites": [["In", "3a", 0, 0, 0], ["In", "3a", 0, 0, 0.1103], ["Se", "3a", 0, 0, 0.2832], ["Se", "3a", 0, 0, 0.4938]], "relaxed_in": "r²SCAN+rVV10", "starting_structure": "a calculated one from the Materials Project"}, "ground_state": {"method": "r²SCAN+rVV10", "program": "dft", "energy_above_hull_meV_per_atom": 0, "magnetic_order": "none"}, "notes_on_the_results": {"notes": ["Of the sites that DFT relaxed, the cheapest is In2.", "Relaxing moves the nearest atoms: 3 Se by 0.51 Å inwards; 1 In by 1.38 Å inwards. The distances that shorten by 0.4 Å or more, to under 3.6 Å, are 3 In–Se from 4.67 to 2.91 Å and 6 Se–Se from 4.02 to 3.50 Å. Further out, 3 Se move by 0.6 Å.", "It has no moment in this cell, where both spins share an odd number of electrons equally, though a lone vacancy would have at least one unpaired. The crystal's gap in r²SCAN+rVV10 is 0.80 eV, and the vacancy leaves 1.0 holes in the valence band or near it. Electrons or holes crowd the band of so small a cell, and an estimate of that, 0.25 eV, has been taken off the energy. Even so, the vacancy's energy can lie 0.5 eV from a lone one's.", "A learned potential (PET-OMat) gave DFT its first guesses, and found no other low minimum by pushing the atoms around this vacancy. Two further starting structures for DFT had a new bond between two of the vacancy's anions. Those gave no clearly lower form. Also relaxed: In1 from its first guess, at the same energy (its largest move is In's 1.41 Å and its shortest new contact is In–Se at 2.91 Å); In1 from the undistorted crystal, 0.44 eV higher (its largest move is In's 1.59 Å and its shortest new contact is In–Se at 2.82 Å); In2 from the undistorted crystal, 0.65 eV higher (its largest move is In's 0.76 Å).", "The remaining notes are on the crystal's structure and ground state.", "At its size, the gap in r²SCAN+rVV10 is typically 20 to 40% too narrow, by our tests, and can be under half the real one."]}, "run_times": {"this_property": ["The learned potential PET-OMat, relaxations of a supercell with a vacancy (63 atoms, 2 defect positions): 43 s on 16 vCPUs (AMD EPYC).", "r²SCAN+rVV10 relaxation in a fixed cell (63 atoms, 9 k-points, 4 steps): 5 s on one H100 GPU.", "r²SCAN+rVV10 relaxation in a fixed cell, 8 runs (9 k-points): from 39 s (63 atoms, 4 steps) to 3.5 min (63 atoms, 12 steps) on 16 vCPUs, summing to 18 min.", "r²SCAN+rVV10 single point, 3 runs (63 atoms, 9 k-points, spin-polarised): 5 s each on one H100 GPU, summing to 14 s.", "r²SCAN+rVV10 single point, 9 runs (63 atoms): from 37 s to 1.7 min (both of those: 9 k-points, spin-polarised) on 16 vCPUs (AMD EPYC), summing to 11 min.", "r²SCAN+rVV10 single point, 6 runs: from 7 s (4 atoms, 432 k-points) to 4.7 min (63 atoms, 9 k-points, spin-polarised) on 4 vCPUs (Intel Xeon), summing to 12 min.", "Together these used 8.5 vCPU-hours and 18 s of an H100.", "Its runs, timed or not, include those on the perfect crystal, but not any shared ones behind its element's energy."]}}